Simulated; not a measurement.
{"formula": "Cr4ZnC2As", "space_group": "P-6m2", "property": "orbital make-up of the electronic states", "method": {"name": "r²SCAN, with Löwdin's projections of the states", "program": "our DFT code", "known_error": "In our tests on 61 crystals, our DFT code and VASP agreed within 0.05 eV on a centre and 1 point on a share nine times in ten, but another choice of orbitals often changes a share by 10 to 60% of itself, and typically moves a centre by 0.1 eV, or by 0.3 for an early metal's d and 0.7 for a metal's p."}, "notes": ["Our DFT code projects the states on free atoms' orbitals, made orthogonal by Löwdin's method, and our own script averages over energy, so counts and shares are approximate.", "A shell's centre is the mean energy of the middle 80% of its filled states, over all its element's atoms, and its marks are the means around their 10% and 90% points. Its count includes its share of the bonds, so a formally empty shell has one too.", "In our tests against measurement (in arXiv:1505.05245 and arXiv:2007.11150), r²SCAN put the d states of Zn and Cd 1.6 to 3.2 eV too high.", "Energies are from the Fermi level, and states are counted down to −17 eV. A shell may have gaps between its marks, so its centre is a mean and needn't be a level. Weight in a distant band can pull a mark far out, and the centre too.", "Densities of states are of both spins, and are converged to about 5%, except beside narrow peaks and in dips. Those at the Fermi level are averaged over about 0.1 eV, so beside a steep edge they take in its tail.", "The rest of the states lies in shells that aren't named, such as most elements' outer s, or in no orbital, as between the atoms. Most metals' empty p shells aren't projected on, so their neighbours' counts and shares take in part of that weight.", "The remaining notes are on the crystal's structure and ground state.", "r²SCAN puts the magnetic metals Cr, Fe and Co too low in energy beside many of their compounds, so one that has been made can seem unstable, most of all where that element is among its competing phases.", "r²SCAN can give a metal moments that are too large, or that the real one lacks, and can choose the wrong order."], "values": {"filled_shells": {"Cr 3d": {"electrons_per_atom": 5.0, "centre_eV": -2.56, "lower_mark_eV": -6.3, "upper_mark_eV": -0.6}, "Zn 3d": {"electrons_per_atom": 10.0, "centre_eV": -7.2, "lower_mark_eV": -7.5, "upper_mark_eV": -7.0}, "C 2p": {"electrons_per_atom": 3.4, "centre_eV": -4.43, "lower_mark_eV": -6.2, "upper_mark_eV": -2.0}, "As 4s": {"electrons_per_atom": 1.6, "centre_eV": -11.71, "lower_mark_eV": -13.9, "upper_mark_eV": -7.1}, "As 4p": {"electrons_per_atom": 3.6, "centre_eV": -4.08, "lower_mark_eV": -7.5, "upper_mark_eV": -0.9}}, "states_at_the_fermi_level_per_eV_per_atom": 0.35, "mean_states_per_eV_per_atom_in_ranges_from_the_fermi_level": {"−1.5 to 0 eV": 0.69, "−0.3 to 0 eV": 0.47, "0 to 0.3 eV": 0.47, "0 to 1.5 eV": 0.51}, "shares_at_the_fermi_level_percent": {"Cr 3d": 70, "As 4p": 10, "C 2p": 9, "As 4s": 1, "the rest": 11}, "states_at_the_fermi_level_per_eV_per_atom_of_its_element": {"Cr 3d": 0.48, "Zn 3d": 0.004, "C 2p": 0.12, "As 4s": 0.037, "As 4p": 0.27}}, "structure": {"cell": {"a": 3.048, "c": 11.968}, "sites": [["Cr", "2g", 0, 0, 0.3458], ["Cr", "2h", "1/3", "2/3", 0.1764], ["Zn", "1a", 0, 0, 0], ["C", "2i", "2/3", "1/3", 0.26], ["As", "1d", "1/3", "2/3", 0.5]], "relaxed_in": "r²SCAN", "starting_structure": "a calculated one from the Open Quantum Materials Database"}, "ground_state": {"method": "r²SCAN", "program": "our DFT code", "energy_above_hull_meV_per_atom": 102, "magnetic_order": "antiferromagnetic"}, "notes_on_the_results": {"notes": ["Within 1.5 eV of the Fermi level the density of states, per eV and atom and averaged over about 0.1 eV, is highest (0.98) at the lower end of that range. Within 1.5 eV of the Fermi level it is lowest (0.34) at +1.45 eV."]}, "run_times": {"this_property": ["Our DFT code, r²SCAN single point with density of states (16 atoms, 507 k-points, 1,875-point k-mesh for the density of states, spin-polarised): 61 s on 16 vCPUs (AMD EPYC)."]}}